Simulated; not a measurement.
{"material": "amorphous SiO₂/largely crystalline HfO₂ with an oxide layer of 75% Al and 25% Sc", "family": "dipole layers between amorphous silica and largely crystalline hafnia", "design": {"dopant": "Sc", "codopant": "Al", "share": 75}, "added_cations_1e14_per_cm2": {"Al": 5.44, "Sc": 1.81}, "method": "Learned potentials made this structure. NEP89 quenched the two films, and PET-MAD relaxed them, and then, with every mass set to 25 u, melted the middle of the stack at 5000 K, held it at 3200 K for 4.5 ps, cooled it to 1400 K in 9 ps and then to 100 K, and relaxed it. r²SCAN at 500 eV (PAW, Γ point, dipole correction) then relaxed it for up to 12 steps, towards 0.12 eV/Å. Atoms tagged 0 stayed where the potentials put them, and those tagged 2 moved as one body. The undoped stacks' and crystalline oxides' values were calculated beforehand in the DFT code, with the same PAW files. A threshold shift is the vacuum step of a blank, which is the same stack with a layer of HfO₂, less this stack's.", "check_against_measurements": "This method missed its check: for six elements, differences between mean shifts were 0.32 V off, where 0.25 was allowed and predicting no change gives 0.44. That supports a large change's direction, and not its size. The other quantities are unchecked. Measured with Al alone, in other stacks: +40 mV for each 10¹⁴/cm² (Suarez-Segovia et al., IEEE Electron Device Letters), and +0.12 V for 0.56 nm of its oxide (Zheng et al., IEEE Transactions on Electron Devices, 2022). Measured with Sc alone, in other stacks: −0.05 V for a whole film of its oxide, with fixed charge taken out (Adachi et al., ECS Transactions 11(4), 157, 2007).", "limits": "There is no silicon channel, gate metal or fixed charge, and the layer was put at the interface by hand. The potentials have no explicit long-range electrostatics. PET-MAD's energies favour large dipoles more than r²SCAN's do, so it probably exaggerates differences between layers. The slab's free faces can set its gap. The melt's height is fixed by an assumed volume for each oxide, which the added thickness mostly repeats.", "note": "This is one small glass. Its step scatters from glass to glass by 0.6 to 1.2 V, depending on the layer, so only the mean of many is a prediction. A state's shares are as the DFT code divides it among the atoms, and another division would give other shares.", "zero_of_the_shifts": "The blank only adds HfO₂ to HfO₂, which should shift nothing, yet its vacuum step lies 0.26 ± 0.05 V from that of the stack with no layer, for an unknown cause. So the zero of these shifts is unsure by about that much, and those from the blank were mostly more negative than the measured ones.", "threshold_shift_of_all_cells_V": {"mean": 0.098, "standard_error": 0.076, "cells": 128, "mean_from_the_stack_with_no_layer": 0.363}, "r2SCAN": {"vacuum_step_hafnia_less_silica_eV": -2.22, "slab_gap_eV": 4.143, "highest_filled_state_shares": {"O": 0.95, "Si": 0.03, "Hf": 0.0, "Al": 0.0, "Sc": 0.02}, "lowest_empty_state_shares": {"O": 0.39, "Si": 0.0, "Hf": 0.61, "Al": 0.0, "Sc": 0.0}, "threshold_shift_V": 1.118, "largest_force_left_eV_per_angstrom": 0.971, "dopants": {"Al": {"effective_coordination_number": 4.12, "oxygen_bond_angstrom": 1.783, "share_of_its_oxygens_on_Si": 0.45, "share_of_its_oxygens_on_Hf": 0.6}, "Sc": {"effective_coordination_number": 4.18, "oxygen_bond_angstrom": 2.01, "share_of_its_oxygens_on_Si": 0.44, "share_of_its_oxygens_on_Hf": 0.56}}, "Si_O_Si_bridges": 41, "oxygens_on_one_Si": 14, "O_O_bonds": 0}, "structure_from_the_learned_potentials": {"cell_angstrom": [10.5, 10.5, 28.0], "elements": "O Si O Si O O Si Si O Si O Si O O O O Si O O O O Si Si O O O Si O O O O O Si O O O O Si O O O O Si O O Si Si Si O O O Si O O Si O O O O O O Si Si O O O O O Si Si Si Si O O O O O Hf O Hf O Hf O O O O Hf O O O Hf O O O Hf Hf O O O O O Hf O O O Hf O O O O O Hf Hf Hf Hf Hf Hf O O Hf O O O O Hf Hf O Hf O O Hf O Hf O O O O Hf Hf Hf O O O O Al O Al O O O O O O Al O Sc Al Al O O Sc Al O O", "tags": "11000111100000111010100001100110101010001001010000001100100111111111110012121112111122121221121111122122122212211212212221221212222211112212121111111111111111111111", "positions_angstrom": [[3.181, 1.109, 14.471], [7.635, 3.667, 10.52], [5.775, 4.204, 5.326], [0.482, 7.724, 5.969], [7.397, 4.171, 7.336], [2.873, 3.628, 9.733], [5.547, 10.207, 10.824], [3.417, 9.982, 14.596], [6.732, 3.272, 17.914], [7.151, 4.893, 5.889], [1.87, 5.605, 8.205], [2.647, 4.184, 8.215], [4.549, 8.046, 6.227], [10.038, 4.964, 7.201], [7.075, 2.596, 9.429], [7.211, 5.089, 9.891], [6.563, 6.48, 9.491], [0.224, 9.252, 5.425], [7.748, 7.586, 9.327], [6.677, 8.81, 7.34], [5.689, 1.082, 11.615], [1.114, 0.074, 5.878], [10.056, 5.0, 5.57], [2.691, 8.866, 8.13], [0.391, 0.531, 7.246], [1.166, 4.499, 11.473], [9.678, 0.626, 13.651], [0.072, 7.45, 7.545], [1.223, 1.496, 5.096], [10.252, 5.927, 9.734], [1.438, 1.904, 11.167], [8.544, 4.627, 5.065], [2.752, 9.11, 9.765], [0.797, 4.043, 5.089], [3.316, 3.328, 12.441], [3.434, 2.932, 5.381], [6.746, 10.034, 9.708], [5.918, 7.465, 6.858], [4.088, 4.281, 7.48], [10.306, 6.548, 5.087], [5.383, 6.899, 13.276], [8.363, 1.619, 7.431], [0.286, 5.98, 8.225], [9.267, 3.674, 10.603], [2.669, 10.062, 5.931], [9.106, 6.847, 13.282], [9.507, 0.617, 8.053], [7.537, 9.067, 8.686], [5.611, 6.534, 8.15], [2.092, 7.518, 5.917], [8.942, 9.605, 8.158], [4.738, 3.371, 6.283], [10.1, 0.233, 12.12], [9.922, 1.053, 9.583], [7.131, 2.637, 7.82], [1.788, 3.089, 7.343], [9.493, 5.652, 12.286], [5.706, 2.26, 7.054], [6.842, 6.506, 5.921], [10.468, 7.624, 13.677], [4.12, 9.985, 10.087], [2.238, 3.307, 11.208], [6.325, 7.614, 12.173], [5.745, 6.908, 10.817], [9.615, 9.91, 14.802], [2.751, 7.758, 10.621], [5.814, 9.125, 12.015], [1.434, 9.985, 10.205], [0.479, 0.662, 10.765], [10.185, 4.943, 11.027], [1.808, 2.898, 5.705], [3.081, 8.616, 6.565], [0.206, 5.412, 17.306], [1.938, 9.059, 22.931], [8.868, 0.177, 19.106], [5.438, 9.057, 22.927], [5.644, 8.061, 18.512], [0.123, 6.792, 18.755], [1.752, 8.008, 18.962], [3.689, 2.66, 22.493], [1.901, 2.793, 19.071], [3.578, 1.546, 18.784], [5.51, 6.933, 15.941], [2.964, 6.371, 14.077], [3.691, 4.129, 21.102], [7.191, 4.128, 21.111], [5.385, 4.642, 17.296], [1.947, 6.616, 22.875], [3.59, 8.472, 17.373], [0.188, 4.132, 21.114], [7.188, 2.655, 22.497], [0.205, 0.344, 17.22], [5.44, 0.675, 19.132], [8.938, 6.615, 22.882], [3.62, 6.99, 18.796], [0.219, 1.652, 18.801], [2.892, 0.752, 17.115], [7.905, 7.653, 12.489], [1.936, 5.524, 19.275], [1.942, 3.808, 22.923], [7.192, 1.403, 20.911], [8.957, 9.642, 17.231], [3.697, 6.657, 20.917], [0.181, 1.406, 20.916], [0.13, 8.306, 16.762], [5.441, 5.246, 21.399], [0.186, 9.378, 21.117], [7.191, 6.656, 20.92], [7.433, 5.746, 17.19], [3.687, 9.377, 21.11], [8.936, 3.806, 22.931], [9.0, 4.119, 17.406], [2.011, 4.216, 17.566], [3.69, 7.908, 22.504], [1.872, 9.492, 17.54], [0.188, 7.911, 22.51], [8.938, 5.247, 21.407], [1.89, 0.19, 19.311], [5.44, 1.363, 22.863], [7.189, 7.908, 22.507], [3.687, 1.402, 20.911], [0.343, 2.923, 17.126], [7.191, 9.375, 21.113], [5.44, 6.613, 22.876], [7.254, 1.55, 18.734], [0.187, 2.659, 22.501], [4.065, 3.251, 17.86], [5.44, 10.491, 21.394], [0.191, 6.658, 20.925], [8.936, 9.058, 22.935], [1.937, 10.494, 21.4], [5.436, 3.805, 22.924], [7.257, 6.94, 18.892], [8.112, 1.213, 13.718], [5.909, 2.145, 14.37], [8.94, 5.527, 19.286], [1.937, 1.367, 22.868], [8.937, 10.495, 21.401], [3.942, 2.963, 14.274], [1.942, 5.248, 21.401], [4.989, 4.514, 15.223], [8.935, 1.364, 22.874], [3.251, 9.264, 13.192], [5.457, 5.593, 19.186], [4.545, 6.158, 14.667], [3.518, 5.691, 17.287], [0.381, 8.661, 14.978], [8.333, 3.308, 15.789], [7.074, 3.379, 11.984], [2.486, 3.38, 15.653], [1.922, 9.546, 15.351], [4.762, 9.648, 15.425], [8.385, 6.372, 14.651], [7.453, 1.891, 15.331], [7.339, 8.522, 16.548], [1.42, 1.635, 15.705], [6.679, 1.892, 12.746], [5.303, 8.588, 16.734], [7.641, 0.787, 16.795], [8.936, 8.081, 18.683], [3.304, 7.474, 12.492], [7.296, 6.902, 15.819], [9.012, 2.748, 18.92], [0.201, 1.699, 14.233]]}, "structure_after_r2SCAN": {"cell_angstrom": [10.5, 10.5, 28.0], "elements": "O Si O Si O O Si Si O Si O Si O O O O Si O O O O Si Si O O O Si O O O O O Si O O O O Si O O O O Si O O Si Si Si O O O Si O O Si O O O O O O Si Si O O O O O Si Si Si Si O O O O O Hf O Hf O Hf O O O O Hf O O O Hf O O O Hf Hf O O O O O Hf O O O Hf O O O O O Hf Hf Hf Hf Hf Hf O O Hf O O O O Hf Hf O Hf O O Hf O Hf O O O O Hf Hf Hf O O O O Al O Al O O O O O O Al O Sc Al Al O O Sc Al O O", "tags": "11000111100000111010100001100110101010001001010000001100100111111111110012121112111122121221121111122122122212211212212221221212222211112212121111111111111111111111", "positions_angstrom": [[2.946, 1.351, 14.196], [7.568, 3.702, 10.483], [5.775, 4.204, 5.326], [0.482, 7.724, 5.969], [7.397, 4.171, 7.336], [2.876, 3.632, 9.708], [5.489, 10.19, 10.762], [3.191, 10.229, 14.274], [6.49, 3.565, 17.546], [7.151, 4.893, 5.889], [1.87, 5.605, 8.205], [2.647, 4.184, 8.215], [4.549, 8.046, 6.227], [10.038, 4.964, 7.201], [7.048, 2.588, 9.425], [7.186, 5.109, 9.824], [6.511, 6.488, 9.528], [0.224, 9.252, 5.425], [7.665, 7.625, 9.407], [6.677, 8.81, 7.34], [5.549, 1.062, 11.531], [1.114, 0.074, 5.878], [10.056, 5.0, 5.57], [2.691, 8.866, 8.13], [0.391, 0.531, 7.246], [1.097, 4.518, 11.43], [9.453, 0.761, 13.449], [0.072, 7.45, 7.545], [1.223, 1.496, 5.096], [10.202, 5.936, 9.717], [1.395, 1.952, 11.107], [8.544, 4.627, 5.065], [2.626, 9.128, 9.713], [0.797, 4.043, 5.089], [3.308, 3.445, 12.287], [3.434, 2.932, 5.381], [6.716, 10.042, 9.694], [5.918, 7.465, 6.858], [4.088, 4.281, 7.48], [10.306, 6.548, 5.087], [5.99, 7.054, 13.584], [8.363, 1.619, 7.431], [0.286, 5.98, 8.225], [9.19, 3.694, 10.621], [2.669, 10.062, 5.931], [9.207, 7.023, 13.135], [9.507, 0.617, 8.053], [7.537, 9.067, 8.686], [5.611, 6.534, 8.15], [2.092, 7.518, 5.917], [8.942, 9.605, 8.158], [4.738, 3.371, 6.283], [9.992, 0.282, 11.994], [9.88, 1.14, 9.545], [7.131, 2.637, 7.82], [1.788, 3.089, 7.343], [9.449, 5.676, 12.288], [5.706, 2.26, 7.054], [6.842, 6.506, 5.921], [10.583, 7.82, 13.383], [4.061, 9.871, 10.081], [2.179, 3.355, 11.141], [6.484, 7.669, 12.153], [5.749, 6.83, 10.964], [9.398, 10.037, 14.581], [2.484, 7.724, 10.484], [5.692, 9.049, 11.966], [1.356, 10.051, 10.121], [0.428, 0.729, 10.713], [10.115, 4.966, 11.017], [1.808, 2.898, 5.705], [3.081, 8.616, 6.565], [-0.032, 5.714, 16.978], [1.664, 9.436, 22.583], [8.63, 0.518, 18.787], [5.164, 9.434, 22.579], [5.421, 8.444, 18.242], [-0.118, 7.119, 18.401], [1.51, 8.333, 18.676], [3.415, 3.037, 22.145], [1.633, 3.118, 18.748], [3.318, 1.883, 18.45], [5.22, 7.167, 15.841], [3.181, 6.622, 13.514], [3.417, 4.506, 20.754], [6.916, 4.505, 20.763], [5.151, 4.972, 17.02], [1.673, 6.993, 22.528], [3.361, 8.815, 17.095], [-0.086, 4.509, 20.767], [6.913, 3.032, 22.15], [-0.042, 0.63, 16.882], [5.179, 1.023, 18.81], [8.663, 6.992, 22.535], [3.363, 7.312, 18.452], [-0.056, 1.977, 18.446], [2.646, 1.072, 16.793], [8.062, 7.822, 12.224], [1.662, 5.859, 18.945], [1.668, 4.185, 22.575], [6.918, 1.78, 20.564], [8.711, 9.912, 16.88], [3.422, 7.034, 20.569], [-0.094, 1.783, 20.569], [-0.038, 8.56, 16.509], [5.167, 5.624, 21.051], [-0.088, 9.755, 20.769], [6.917, 7.033, 20.572], [7.188, 6.035, 16.787], [3.412, 9.754, 20.762], [8.662, 4.184, 22.583], [8.742, 4.463, 17.032], [1.745, 4.526, 17.25], [3.415, 8.286, 22.156], [1.634, 9.804, 17.261], [-0.086, 8.288, 22.163], [8.664, 5.624, 21.059], [1.62, 0.532, 18.978], [5.165, 1.74, 22.515], [6.914, 8.285, 22.159], [3.413, 1.78, 20.563], [0.101, 3.219, 16.78], [6.916, 9.752, 20.765], [5.165, 6.99, 22.529], [7.014, 1.87, 18.411], [-0.088, 3.036, 22.153], [3.822, 3.575, 17.561], [5.165, 10.868, 21.046], [-0.084, 7.035, 20.577], [8.662, 9.436, 22.587], [1.662, 10.872, 21.052], [5.161, 4.182, 22.576], [7.009, 7.269, 18.479], [7.891, 1.328, 13.511], [5.705, 2.308, 14.214], [8.674, 5.878, 18.935], [1.662, 1.744, 22.52], [8.662, 10.872, 21.053], [3.795, 3.177, 14.13], [1.667, 5.625, 21.053], [4.87, 4.752, 14.979], [8.66, 1.742, 22.526], [3.032, 9.542, 12.856], [5.2, 5.95, 18.86], [4.521, 6.383, 14.444], [3.216, 5.991, 16.96], [0.231, 8.856, 14.734], [8.13, 3.582, 15.438], [6.896, 3.482, 11.899], [2.263, 3.674, 15.36], [1.732, 9.78, 15.059], [4.538, 9.858, 15.08], [8.504, 6.787, 14.562], [7.272, 2.148, 15.084], [7.053, 8.805, 16.194], [1.189, 1.935, 15.418], [6.448, 1.997, 12.612], [5.082, 8.883, 16.451], [7.42, 1.058, 16.508], [8.684, 8.414, 18.338], [3.548, 7.841, 12.09], [7.029, 7.207, 15.318], [8.752, 3.092, 18.552], [-0.091, 1.896, 14.002]]}, "run_times": ["melt and quench of 2 cells with the learned potential PET-MAD, 64 runs (164 atoms): 2,439 to 7,395 s each on 4 vCPUs (AMD EPYC, Intel Xeon).", "r²SCAN relaxation, 128 runs (164 atoms): 96 to 941 s each on 16 vCPUs (AMD EPYC, Intel Xeon).", "HSE06 single point, 4 runs (164 atoms): 360 to 808 s each on 16 vCPUs (AMD EPYC, Intel Xeon)."]}